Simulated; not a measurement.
{"property": "adsorption energy beyond DFT", "adsorbate": "Hacac", "adsorbate_name": "acetylacetone (enol)", "adsorbate_formula": "C5H8O2", "surface": "amorphous SiO₂ with 4.1 OH per nm²", "series": ["Adsorption of the β-diketones on amorphous SiO₂ with 4.1 OH per nm², changing the end groups", "Adsorption of Hacac on hydroxylated amorphous oxides, changing the oxide", "Adsorption of Hacac on hydroxylated SiO₂, changing its form and face", "Adsorption of Hacac on the metals, nitrides and oxides that meet in selective deposition, changing the surface", "Adsorption of Hacac on amorphous SiO₂, changing how the surface is ended"], "definition": "The energy of the slab with one adsorbate, less those of the relaxed clean slab and the free adsorbate, so that a negative one means binding. It has no zero-point, thermal or spin–orbit term.", "slab": "The slab was cut from a glass that the learned potential PET-MAD-S 1.6 quenched from the melt, and that r²SCAN+rVV10 relaxed to zero stress. Its lower part is held, and the cut bonds there are capped with H or OH. That potential chose which silanols to condense, and annealed the top, and r²SCAN+rVV10 then chose among several forms. Its cell has 60 O, 29 Si and 12 H, and one adsorbate on one side, which is 0.69 per nm².", "structures": "A value beyond DFT is from single points on r²SCAN+rVV10's lattice and structures, and not at its own minimum. The structure with the adsorbate is the lowest found in which it stays whole, from poses that learned potentials proposed. No atom of it is within bonding distance of the surface. It accepts 1 hydrogen bond.", "methods": {"RPA": "Exact exchange and the RPA's correlation on PBEsol's orbitals, with PAW, cutoffs of 570 eV for the orbitals and 200 eV for the response, and the DFT code's own corrections for that cutoff and for the mesh. It takes the whole slab, without spin, in a cell 22 Å high, with the Γ point, and the free adsorbate in a box. rSE adds renormalised single excitations.", "CCSD(T)-corrected": "The slab's value in RPA+rSE, plus CCSD(T)'s less RPA+rSE's on the slab's atoms that lie round the adsorbate, which are cut alike from the clean slab. With H on their 18 cut bonds they make a cluster of 6 separate pieces, H6O4Si2, H6O2Si2, H4O2Si and 3 × H2O. CCSD(T) is MP2, extrapolated from triple- and quadruple-zeta sets with half of the counterpoise correction, plus its difference from MP2 in the smaller set, with frozen cores, frozen natural orbitals and a tolerance of 1 meV. The sets are correlation-consistent, with diffuse functions on O. The cluster's RPA is extrapolated like its MP2, and its functionals take the larger set.", "the functionals": "Plane-wave PAW DFT, with a dipole correction and Gaussian smearing of 0.01 eV, extrapolated to none. r²SCAN+rVV10 relaxed the slabs at a cutoff of 570 eV with the Γ point. rev-vdW-DF2, RPBE-D3, HSE06-D3 and ωB97M-V are self-consistent single points on those structures, at 510 eV (570 for ωB97M-V). D3 is the dftd3 library's, with zero damping for RPBE and Becke–Johnson damping for HSE06. The free adsorbate is in a box, at Γ, relaxed from a conformer that the learned potential OrbMol chose. The DFT code's cutoffs are the middle of a smooth edge, and its single points have its search for lower electronic states. The slab's runs have no spin, and that with the adsorbate was tested for a magnetic state."}, "known_errors": {"beyond DFT": "Against 14 measured energies of small molecules on hydroxylated silica, CCSD(T)-corrected erred by 0.43 eV (79%) on average, nearly all by binding too strongly, which missed our marks; r²SCAN+rVV10 erred by 0.51 eV (95%) in the same cases. All but one set a powder against the best site of one patch of glass, which is a hollow or a strained Si. In tests of convergence alone, a finer mesh or a higher response cutoff moved the RPA by 0.01 eV (1%) on average. A larger cluster moved the corrected value by 0.01 eV (1%). It also keeps the difference between RPA+rSE in plane waves and in Gaussians, which was 0.02 eV (2%) on average and 0.09 eV at most.", "the functionals": "Against 14 measured energies of small molecules on hydroxylated silica, r²SCAN+rVV10 failed our check. It missed them by 0.51 eV on average (95% of their mean), mostly binding too strongly, and changes between like cases by 0.30 eV (326%). The other methods' errors in the energies were 83% in rev-vdW-DF2, 78% in RPBE-D3, 101% in HSE06-D3 and 93% in ωB97M-V. All but one of those cases set a powder against the best site of a small patch of glass, which has deep hollows and strained Si. They leave out additions across a Si–O bond, by a rule made after the first results. On quartz, the one crystal, r²SCAN+rVV10's error was 5%. In 76 adsorptions of molecules on silicon and, less often, its oxide and nitride, mostly weak ones, the mean differences from our values corrected to CCSD(T) were 8% (0.05 eV) for r²SCAN+rVV10, 10% for rev-vdW-DF2, 12% for ωB97M-V, 15% for RPBE-D3 and 17% for HSE06-D3. In 70 random cases, two searches that were at least as thorough as this one differed by over 0.05 eV in five (by up to 1.2 eV, or about 50%), and in a sixth only one of them found a minimum with the molecule whole. So a lower structure is missed in a few per cent or more. In 25 cases, 1.3 to 2 times the area moved the energy by 0.02 eV on average (1%), and 0.19 at most. In 27 cases on nine crystalline faces, a slab half as thick again moved it by 0.01 eV on average (1%) and 0.08 at most, but on rutile TiO₂(110) the thickness moved it by up to 0.3 eV (12%). "}, "notes": ["This is one patch of 1.5 nm² of one glass, whose sites differ from each other and from other patches'. It has strained small rings, and hollows about 5 Å deep.", "The energies here count from a higher, metastable form."], "adsorption_energy_eV": {"CCSD(T)-corrected": -1.03, "RPA+rSE": -1.1, "RPA": -0.91, "r²SCAN+rVV10": -1.15, "rev-vdW-DF2": -1.07, "RPBE-D3": -1.06, "HSE06-D3": -1.19, "ωB97M-V": -1.16}, "agreement": "All the methods agree on the sign.", "by_how_much_each_binds_more_than_that_CCSD(T)_value_percent": {"RPA+rSE": 7, "RPA": -12, "r²SCAN+rVV10": 12, "rev-vdW-DF2": 4, "RPBE-D3": 3, "HSE06-D3": 16, "ωB97M-V": 13}, "parts_of_RPA+rSE_eV": {"without_correlation": 0.22, "RPA_correlation": -1.13, "single_excitations": -0.19}, "the_cluster": {"adsorption_energy_on_it_alone_eV": {"r²SCAN+rVV10": -0.76, "ωB97M-V": -0.71, "Hartree–Fock": 0.05, "MP2": -0.66, "RPA": -0.56, "RPA+rSE": -0.75, "CCSD(T)": -0.68}, "the_slab's_CCSD(T)_value_with_r²SCAN+rVV10_in_place_of_RPA+rSE_eV": -1.07, "whole_counterpoise_correction_of_extrapolated_MP2_eV": 0.021, "largest_T1_diagnostic": 0.016, "structure": {"about": "In Å, with z along the outward normal. The cluster's last 18 H are its caps.", "adsorbate": ["C 0.00 0.00 0.00", "C -0.25 1.40 -0.45", "O -1.45 1.78 -0.64", "C 0.82 2.31 -0.61", "C 0.57 3.63 -0.90", "C 1.62 4.66 -1.10", "O -0.68 4.05 -1.04", "H 1.03 -0.31 -0.18", "H -0.70 -0.68 -0.48", "H -0.19 -0.05 1.08", "H 1.84 1.98 -0.47", "H 1.40 5.55 -0.51", "H 2.60 4.27 -0.82", "H 1.64 4.96 -2.15", "H -1.23 3.18 -0.96"], "cluster": ["O 1.48 6.27 -4.94", "O -0.92 3.82 -3.91", "O 0.32 -1.16 -3.26", "Si -1.45 5.36 -3.76", "O -3.97 1.08 -3.11", "Si 0.92 -2.51 -2.58", "O -2.94 5.35 -3.11", "Si 3.51 -1.52 -2.15", "Si -4.38 -0.04 -2.02", "O 2.13 -2.13 -1.59", "Si -3.46 5.86 -1.64", "O -0.67 6.47 -2.83", "O -3.48 0.06 -0.71", "H -2.74 0.71 -0.65", "O 4.50 6.63 -1.15", "H 4.42 7.57 -1.38", "O 4.57 2.04 -0.37", "H 4.91 2.95 -0.47", "O -3.57 4.63 -0.57", "H -2.77 4.37 -0.10", "H 0.72 6.27 -5.53", "H 1.97 7.07 -4.75", "H -1.17 3.08 -4.47", "H -0.24 -0.75 -3.92", "H -1.27 5.97 -5.10", "H -4.13 1.40 -4.00", "H 1.46 -3.45 -3.59", "H -0.08 -3.20 -1.72", "H 3.42 -1.48 -3.63", "H 3.57 -0.14 -1.61", "H 4.59 -2.44 -1.70", "H -4.21 -1.40 -2.60", "H -5.81 0.20 -1.72", "H -4.85 6.38 -1.78", "H -2.55 6.92 -1.13", "H -1.14 7.20 -2.44", "H 5.17 6.07 -1.54", "H 4.67 1.48 -1.14"]}}, "run_times": ["r²SCAN+rVV10 and ωB97M-V on capped clusters or the free adsorbate, in a quadruple-zeta basis, in the DFT code (53 atoms): 10 s on one H200.", "r²SCAN+rVV10 and ωB97M-V on capped clusters or the free adsorbate, in a quadruple-zeta basis, in the DFT code (15 atoms): 6 s on 16 vCPUs (AMD EPYC).", "MP2 on capped clusters or the adsorbate, in triple- and quadruple-zeta bases, in the DFT code (53 atoms): 134 s on one H200.", "MP2 on capped clusters or the adsorbate, in triple- and quadruple-zeta bases, in the DFT code (15 atoms): 9 s on 16 vCPUs (AMD EPYC).", "the RPA on PBEsol's orbitals, for capped clusters or the adsorbate, in triple- and quadruple-zeta bases, in the DFT code (53 atoms): 97 s on one H200.", "the RPA on PBEsol's orbitals, for capped clusters or the adsorbate, in triple- and quadruple-zeta bases, in the DFT code (15 atoms): 10 s on 16 vCPUs (AMD EPYC).", "CCSD(T) on capped clusters or the free adsorbate, in a triple-zeta basis, in the DFT code (53 atoms): 35 s on one H200.", "CCSD(T) on capped clusters or the free adsorbate, in a triple-zeta basis, in the DFT code (15 atoms): 22 s on 16 vCPUs (AMD EPYC).", "the RPA on PBEsol's orbitals, in the DFT code, 2 runs (101 to 116 atoms): 61 to 65 s each on one H200.", "the RPA on PBEsol's orbitals, for the free adsorbate, in the DFT code (15 atoms): 66 s on one H100."]}